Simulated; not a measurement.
{"formula": "Ra2ZnP2", "space_group": "Ibam", "property": "relaxed structure and formation energy", "method": {"name": "r²SCAN+rVV10", "program": "dft", "known_error": "On compounds with a large volume per atom in our tests, it missed measured formation enthalpies by 0.06 eV per atom and volumes by 1.7% on average."}, "notes": ["A learned potential took the relaxation's first steps, and DFT finished it. No distortion of lower symmetry was looked for, except any that an order of spins or orbitals brings, so the crystal may be unstable against one.", "The values with spin–orbit coupling rest on a further run, with no atom moved. All the others leave it out.", "The hull is built from a list of measured and predicted phases of these elements, in the same method. Most of those were relaxed by a learned potential and then loosely by DFT, which in a few left the potential's cell as it was.", "The formation energy is relative to bcc Ra, hcp Zn and black P (measured enthalpies usually start from red P or else from white P, which lies higher).", "Our list of phases has no other structure of this formula, so none was compared.", "Nearly all the compounds of Ra from which the hull is built are copies of like elements' compounds, so a missing competing phase is likelier than usual.", "Radium has no stable isotope, so this crystal is radioactive."], "caution": "Some of these results are doubtful; see the notes after them.", "values": {"formation_energy_eV_per_atom": -0.982, "energy_above_hull_meV_per_atom": 0, "cohesive_energy_eV_per_atom": 3.41, "band_gap_eV": 0.91, "gap_is_direct": false, "least_direct_gap_eV": 1.08, "density_g_per_cm3": 6.36, "volume_Å3_per_atom": 30.23, "magnetic_order": "none", "formation_energy_with_spin_orbit_eV_per_atom": -0.985, "band_gap_with_spin_orbit_eV": 0.93, "least_direct_gap_with_spin_orbit_eV": 1.01, "dimensions_of_bonding": 3, "is_polar": false, "nearest_neighbours_Å": {"Zn–P": 2.51, "Ra–Zn": 3.28}, "neighbours": {"Ra": "2 Zn at 3.28 Å, 6 P at 3.37 to 3.50 Å and 2 Ra at 4.18 Å [RaP₆ octahedron, angles 68 to 102°]", "Zn": "4 P at 2.51 Å, 2 Zn at 3.23 Å and 4 Ra at 3.28 Å [ZnP₄ tetrahedron, angles 100 to 116°]", "P": "2 Zn at 2.51 Å (80° apart) and 6 Ra at 3.37 to 3.50 Å"}, "lowest_mixture_of_other_formulas": [{"formula": "Ra5P4", "space_group": "Pnma", "share_of_atoms": 0.586, "formation_energy_eV_per_atom": -1.11, "structure_is_by_analogy": true}, {"formula": "RaZn2P2", "space_group": "I4/mmm", "share_of_atoms": 0.349, "formation_energy_eV_per_atom": -0.783, "structure_is_by_analogy": true}, {"formula": "Ra4Zn51", "space_group": "R-3", "share_of_atoms": 0.065, "formation_energy_eV_per_atom": -0.18, "structure_is_by_analogy": true}], "energy_above_that_mixture_meV_per_atom": -47}, "structure": {"cell": {"a": 6.914, "b": 13.519, "c": 6.468}, "sites": [["Ra", "8j", 0.1915, 0.3595, 0], ["Zn", "4a", 0, 0, 0.25], ["P", "8j", 0.1922, 0.1023, 0]], "relaxed_in": "r²SCAN+rVV10", "before_relaxation": {"source": "a guess, made by putting other elements into another crystal's structure, with its cell estimated from like compounds, by learned potentials and a fit to DFT's volumes", "space_group": "Ibam", "cell": {"a": 7.003, "b": 13.674, "c": 6.512}, "sites": [["Ra", "8j", 0.193, 0.3595, 0], ["Zn", "4a", 0, 0, 0.25], ["P", "8j", 0.1855, 0.0997, 0]]}}, "notes_on_the_results": {"notes": ["Through its 6 P, Ra shares faces with 2 Zn, edges with 12 Ra, and corners with 6 Ra (Ra–P–Ra 147 to 166°) and 6 Zn. Through its 4 P, Zn shares faces with 4 Ra, edges with 2 Zn, and corners with 12 Ra.", "The relaxed crystal is itself among the listed phases, one built by analogy with a form of Ba₂ZnAs₂.", "No moments survive from a start with parallel spins.", "The band gap is indirect, from the zone-boundary point k = (0.5, 0.5, 0) to the zone-boundary point k = (0, 1, 0). The least direct gap lies at the zone-boundary point k = (0, 1, 0). Here k is in the reciprocal axes of the conventional cell.", "At its size, the gap in r²SCAN+rVV10 is typically 20 to 40% too narrow, by our tests, and can be under half the real one."]}, "run_times": {"relaxation_and_ground_state": ["The learned potential PET-MAD, first guess at the structure, which DFT may not use (10 atoms): 16 s on 4 vCPUs (AMD EPYC).", "r²SCAN+rVV10 single point, 3 runs (10 atoms): from 54 s (128 k-points) to 61 s (32 k-points, spin-polarised) on 4 vCPUs (Intel Xeon), summing to 2.9 min.", "r²SCAN+rVV10 relaxation (10 atoms, 72 k-points, 5 steps): 50 s on 16 vCPUs (AMD EPYC).", "r²SCAN+rVV10 single point with band energies, 2 runs (10 atoms, 75 k-points): 9 s (bands at 35 k-points) and 19 s (bands at 97 k-points) on 16 vCPUs (AMD EPYC).", "r²SCAN+rVV10 single point with band energies (10 atoms, 75 k-points, bands at 10 k-points): 45 s on 4 vCPUs (Intel Xeon).", "r²SCAN+rVV10+SOC single point with band energies (10 atoms, 48 k-points, bands at 11 k-points): 38 s on 16 vCPUs (AMD EPYC).", "Together these used 47 vCPU-minutes."]}}